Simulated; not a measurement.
{"formula": "GaAlSb2", "space_group": "P-4m2", "property": "a dopant's or impurity's charge states, levels and formation energy", "of": {"defect": "Re on Al's site"}, "series": ["Guests on Al's site in GaAlSb2 (P-4m2)", "Re on Al's site in different crystals"], "results": {"r²SCAN+rVV10": {"method": {"name": "r²SCAN+rVV10 supercell at one k-point, searched from several starting structures in PBEsol, corrected for its size, and set against HSE06's band edges, with the energies of the states that are stable or nearly so from a larger supercell of 96 atoms at four k-points", "program": "VASP 6.6.1 for the supercells and the alignment of the band edges, and our DFT code for the host's permittivities, gap in HSE06 and competing phases, with our own scripts for the search, the relaxations and the size correction", "known_error": "As it's run here, against 33 measured levels of 4d and 5d metals on a site (21 in Si or Ge), this method was 0.18 eV off on average, or 14% of the gap (35% at worst), and mostly too high, where guessing mid-gap is 26% off. Any that it didn't find in the gap (5) count as at its edge. That passed our mark. The tests of the method as it's run here weren't blind: the calculation, and our rules for which values count, were refined after results on those cases had been seen, though nothing was fitted to them. Formation energies were checked only for 8 interstitial 3d metals in Si, and were 0.43 eV (16%) from measured ones on average, and mostly too low.", "formation_energies": "They are VASP's, all raised by 0.11 eV, which is our DFT code's difference from it on single points at a charge of 0, each with its own elements. That is because VASP's PAW files here are lighter."}, "values": {"host_band_gap_in_HSE06_eV": 1.09, "stable_charges": [1, 0], "transition_levels": [{"charges": "+1/0", "above_valence_band_eV": 0.21, "below_conduction_band_eV": 0.88}], "formation_energy_with_fermi_level_at_valence_band_top_eV": {"+2": 3.26, "+1": 3.15, "0": 3.36, "-1": 4.52, "-2": 6.06}, "formation_energy_with_fermi_level_in_mid_gap_eV": 3.36, "growth_for_these_energies": {"favours_the_defect": "most", "chemical_potentials_from_elements_at_0_K_eV": {"Re": -0.21, "Al": -0.48}, "in_equilibrium_with": ["elemental Sb", "solid AlSb from the Materials Project", "solid ReAl from the Materials Project"]}, "unpaired_electrons": {"+1": 1, "0": 0}, "capture_of_a_carrier": {"check_of_the_relaxation_energy": {"method": "r²SCAN+rVV10 in VASP, on its own structures, corrected for each cell's size", "in_the_first_supercell_at_one_k_point_eV": 0.06, "in_96_atoms_with_four_k_points_eV": 0.05}, "charge_before": 1, "captures": "electron", "zero_phonon_line_eV": 0.88, "relaxation_energy_eV": 0.06, "mean_phonon_energy_meV": null, "huang_rhys_factor": null, "classical_barrier_to_nonradiative_capture_eV": null, "emission_peak_if_radiative_eV": 0.82, "emission_width_at_300_K_eV": 0.13}}, "bader_charges": {"method": "Bader's partition of r²SCAN+rVV10's density in our DFT code, on VASP's structures and spins, in units of e. They are usually much smaller than formal charges.", "by_the_cell's_charge": {"+1": {"guest": 0.02, "atom_that_it_replaces": 1.84, "nearest_neighbours": [{"element": "Sb", "count": 4, "mean_charge": -0.55, "in_the_perfect_crystal": -1.12}]}, "0": {"guest": -0.04, "atom_that_it_replaces": 1.84, "nearest_neighbours": [{"element": "Sb", "count": 4, "mean_charge": -0.59, "in_the_perfect_crystal": -1.12}]}}}, "second_code": {"method": "Our DFT code repeated the stable states in r²SCAN+rVV10 as single points on VASP's structures and spins, with its own PAW files and its own energies of the elements. It then searched each for a lower electronic state, with the spin free and the atoms held. The structures, the band edges, any change in a larger supercell and any hydrogen-like estimate are taken from the first calculation, so those aren't checked.", "levels_above_valence_band": {"(+1/0)": {"VASP_eV": 0.21, "dft_eV": 0.23, "difference_as_percent_of_the_gap": 1.6}}, "formation_energy_from_the_elements_in_mid_gap": {"VASP_eV": 3.52, "dft_eV": 3.63, "difference_as_percent": 3.2}, "search_by_charge": {"+1": "It found no state more than 0.05 eV lower.", "0": "It found no state more than 0.05 eV lower."}}, "g0w0": {"method": "Our DFT code ran G₀W₀ from r²SCAN, without spin–orbit coupling, on the host's own cell, with a k-mesh of 5×5×3, and on the defect's closed shells, with the supercell's 48 sites and one k-point. A closed shell's quasiparticle gives the level with the atoms held, and our own code corrects that for the cell's size, taking its charge as a point. VASP's energy of the relaxation that follows is added where an electron leaves, and subtracted where one arrives. A level that takes several electrons at once is the mean of its steps. These levels weren't converged in the cell's size or checked against measurements, and a d or f level can depend strongly on the functional from which G₀W₀ starts.", "host's_gap_eV": 1.2, "levels": {"(+1/0)": {"r²SCAN+rVV10's_level_as_percent_of_HSE06's_gap": 19, "G₀W₀'s_level_above_its_valence_band_eV": 0.23, "as_percent_of_its_gap": 19, "steps": [{"from_charge": 0, "to_charge": 1, "G₀W₀'s_level_with_the_atoms_held_eV": 0.18, "r²SCAN+rVV10's_relaxation_energy_eV": 0.04, "change_in_a_larger_supercell_eV": 0.01}]}}}}, "HSE06": {"method": {"name": "HSE06 supercell at one k-point, with the atoms relaxed from where r²SCAN+rVV10 left them after a search in PBEsol, and corrected for its size, with r²SCAN+rVV10's changes of energy in a larger supercell of 96 atoms at four k-points", "program": "Our DFT code, after the semilocal runs in VASP 6.6.1, with our own scripts for the search, the relaxations and the size correction", "known_error": "As it's run here, against 33 measured levels of 4d and 5d metals on a site (21 in Si or Ge), this method was 0.12 eV off on average, or 10% of the gap (32% at worst), and mostly too high, where guessing mid-gap is 26% off. Any that it didn't find in the gap (6) count as at its edge. That passed our mark. The tests of the method as it's run here weren't blind: the calculation, and our rules for which values count, were refined after results on those cases had been seen, though nothing was fitted to them."}, "values": {"host_band_gap_eV": 1.09, "stable_charges": [1, 0], "transition_levels": [{"charges": "+1/0", "above_valence_band_eV": 0.12, "below_conduction_band_eV": 0.97}]}}, "DD-RSH-CAM": {"method": {"name": "DD-RSH-CAM supercell at one k-point, with the atoms relaxed from where r²SCAN+rVV10 left them after a search in PBEsol, and corrected for its size, with r²SCAN+rVV10's changes of energy in a larger supercell of 96 atoms at four k-points", "program": "Our DFT code, after the semilocal runs in VASP 6.6.1, with our own scripts for the search, the relaxations and the size correction", "known_error": "As it's run here, against 31 measured levels of 4d and 5d metals on a site (21 in Si or Ge), this method was 0.17 eV off on average, or 13% of the gap (32% at worst), and mostly too high, where guessing mid-gap is 25% off. Any that it didn't find in the gap (6) count as at its edge. That passed our mark. It gave no value for 2 more. The tests of the method as it's run here weren't blind: the calculation, and our rules for which values count, were refined after results on those cases had been seen, though nothing was fitted to them."}, "values": {"host_band_gap_eV": 1.16, "stable_charges": [1, 0, -1], "transition_levels": [{"charges": "+1/0", "above_valence_band_eV": 0.14, "below_conduction_band_eV": 1.02}, {"charges": "0/-1", "above_valence_band_eV": 1.11, "below_conduction_band_eV": 0.05}]}}}, "agreement": "The functionals r²SCAN+rVV10, HSE06 and DD-RSH-CAM agree that this defect can turn positive (a donor level), but not on whether it can also turn negative (an acceptor level): in r²SCAN+rVV10 and HSE06 it is stable at a charge of +1 and 0; in DD-RSH-CAM at +1, 0 and −1. A level counts here however deep it is, and needn't dope the crystal. The one level that can be compared is (+1/0): r²SCAN+rVV10, HSE06 and DD-RSH-CAM put it 19%, 11% and 12% of the way up their gaps, and differ by 8% of the gap. These results aren't independent: the hybrids start from r²SCAN+rVV10's structures and spins, or from each other's, and try no other charge, and r²SCAN+rVV10 takes HSE06's band edges.", "formation_energy_from_the_elements_in_mid_gap": {"about": "The guest comes from its element at 0 K, and any atom that it replaces returns to its own, so no compound limits their chemical potentials. The Fermi level is in the middle of HSE06's gap, and each method has its own lowest charge there. The elements have r²SCAN's structures and magnetic orders in each method, but for weak moments and moves worth under 0.05 eV, and any change that r²SCAN found in a larger supercell is added in each. Unless it's noted otherwise, the r²SCAN and rev-vdW-DF2 values are VASP's, shifted by our DFT code's difference from it on single points in r²SCAN. The HSE06 value comes from the same code and supercells as its levels, with no dispersion forces. The rev-vdW-DF2 value comes from single points in VASP on r²SCAN's structures and spins, at each charge within 0.5 eV of the lowest in r²SCAN. HSE06's and rev-vdW-DF2's formation energies haven't been checked against measurements. HSE06's value rests on elemental Re, and a hybrid is poorly suited to a metal with partly filled d bands.", "r²SCAN+rVV10": {"program": "VASP, shifted towards our DFT code", "charge": 0, "energy_eV": 3.63}, "HSE06": {"program": "our DFT code", "charge": 0, "energy_eV": 3.65, "by_charge_with_fermi_level_at_valence_band_top_eV": {"+1": 3.53, "0": 3.65}}, "rev-vdW-DF2": {"program": "VASP, shifted towards our DFT code", "charge": 0, "energy_eV": 3.59}, "agreement": {"on_the_sign": "they agree", "spread_eV": 0.06, "spread_as_percent_of_the_mean_size": 2}}, "explaining_quantities": {"about": "These are for the first supercell, and the charges that came out stable, except those whose energy is only an estimate. Each functional relaxes from the last one's structure, and stops once it's predicted to gain under 8 meV more (16 in r²SCAN, after its first step), so distances may be a few hundredths of an Å off its own minimum, or still the last one's. One k-point can split bonds that should be equal, by as much as 6% for a soft centre in a narrow gap, and so a splitting of that size doesn't show a real distortion. A guest's move off its site may be false too. Orbitals are Kohn–Sham ones at the supercell's one k-point, which misses the band edges, and count from that functional's own valence-band top with no correction for the cell's charge, so they aren't transition levels. The nearest atoms needn't all be bonded.", "host_band_edges_on_r²SCAN+rVV10's_structure_with_the_mean_potentials_aligned": {"r²SCAN+rVV10": {"valence_band_top_eV": 0.0, "conduction_band_bottom_eV": 0.73}, "HSE06": {"valence_band_top_eV": -0.23, "conduction_band_bottom_eV": 0.86}}, "host_static_permittivity_in_r²SCAN_principal_values": [13.6, 13.6, 13.6], "r²SCAN+rVV10": {"moments_and_shares": "within VASP's atomic spheres", "nearest_atoms_of_the_replaced_atom_Å": {"Sb": [2.66, 2.66, 2.66, 2.66]}, "by_charge": {"+1": {"nearest_atoms_Å": {"Sb": [2.59, 2.59, 2.6, 2.61]}, "guest_off_its_site_Å": 0.06, "largest_move_of_a_host_atom_Å": 0.12, "the_cell's_moment_μB": 1, "moment_on_the_guest_μB": 0.84, "highest_filled_orbital": {"eV": -0.13, "percent_on_the_guest": 60}, "lowest_empty_orbital": {"eV": 0.23, "percent_on_the_guest": 73}}, "0": {"nearest_atoms_Å": {"Sb": [2.58, 2.58, 2.59, 2.59]}, "guest_off_its_site_Å": 0.03, "largest_move_of_a_host_atom_Å": 0.11, "the_cell's_moment_μB": 0, "highest_filled_orbital": {"eV": -0.03, "percent_on_the_guest": 68}, "lowest_empty_orbital": {"eV": 0.98, "percent_on_the_guest": 49}}}}, "HSE06": {"moments_and_shares": "Hirshfeld's and Voronoi's, in our DFT code", "nearest_atoms_of_the_replaced_atom_Å": {"Sb": [2.65, 2.65, 2.66, 2.66]}, "by_charge": {"+1": {"no_atom_moved_in_this_functional": true, "nearest_atoms_Å": {"Sb": [2.59, 2.59, 2.6, 2.6]}, "guest_off_its_site_Å": 0.06, "largest_move_of_a_host_atom_Å": 0.12, "the_cell's_moment_μB": 1, "moment_on_the_guest_μB": 0.89, "highest_filled_orbital": {"eV": -0.28, "percent_on_the_guest": 30}, "lowest_empty_orbital": {"eV": 0.72, "percent_on_the_guest": 53}}, "0": {"no_atom_moved_in_this_functional": true, "nearest_atoms_Å": {"Sb": [2.58, 2.58, 2.58, 2.59]}, "guest_off_its_site_Å": 0.03, "largest_move_of_a_host_atom_Å": 0.11, "the_cell's_moment_μB": 0, "highest_filled_orbital": {"eV": -0.16, "percent_on_the_guest": 37}, "lowest_empty_orbital": {"eV": 1.37, "percent_on_the_guest": 34}}}}, "DD-RSH-CAM": {"moments_and_shares": "Hirshfeld's and Voronoi's, in our DFT code", "nearest_atoms_of_the_replaced_atom_Å": {"Sb": [2.65, 2.65, 2.65, 2.65]}, "by_charge": {"+1": {"nearest_atoms_Å": {"Sb": [2.58, 2.59, 2.59, 2.6]}, "guest_off_its_site_Å": 0.06, "largest_move_of_a_host_atom_Å": 0.12, "the_cell's_moment_μB": 1, "moment_on_the_guest_μB": 0.99, "highest_filled_orbital": {"eV": -0.29, "percent_on_the_guest": 28}, "lowest_empty_orbital": {"eV": 0.81, "percent_on_the_guest": 52}}, "0": {"nearest_atoms_Å": {"Sb": [2.57, 2.57, 2.58, 2.58]}, "guest_off_its_site_Å": 0.03, "largest_move_of_a_host_atom_Å": 0.11, "the_cell's_moment_μB": 0, "highest_filled_orbital": {"eV": -0.23, "percent_on_the_guest": 29}, "lowest_empty_orbital": {"eV": 1.4, "percent_on_the_guest": 33}}, "-1": {"nearest_atoms_Å": {"Sb": [2.56, 2.57, 2.58, 2.58]}, "guest_off_its_site_Å": 0.11, "largest_move_of_a_host_atom_Å": 0.15, "the_cell's_moment_μB": 1, "moment_on_the_guest_μB": 0.64, "highest_filled_orbital": {"eV": 0.57, "percent_on_the_guest": 33}, "lowest_empty_orbital": {"eV": 1.57, "percent_on_the_guest": 32}}}}}, "structure": {"host": {"relaxed_in": "r²SCAN+rVV10", "relaxed_by": "our DFT code", "cell": {"a": 4.338, "c": 6.129}, "sites": [["Ga", "1a", 0, 0, 0], ["Al", "1c", 0.5, 0.5, 0.5], ["Sb", "2g", 0, 0.5, 0.2487]], "starting_structure": "an ordered model of a disordered alloy, made by putting other elements into a structure from the Materials Project or the Crystallography Open Database and relaxing it with the learned potential PET-OMat"}, "defect_in_r²SCAN+rVV10": {"supercell_vectors_Å": [[-4.338, -8.677, -6.129], [4.338, -8.677, 6.129], [-8.677, 4.338, 6.129]], "the_16_nearest_atoms_from_the_guest_by_charge_Å": {"+1": [["Sb", -2.1, 0.0, -1.52], ["Sb", 2.07, 0.0, -1.57], ["Sb", -0.02, 2.16, 1.45], ["Sb", -0.03, -2.17, 1.45], ["Ga", 2.16, -2.16, 3.0], ["Ga", 2.16, 2.16, 3.0], ["Ga", -2.21, 2.15, 3.0], ["Al", 4.3, -0.01, -0.03], ["Ga", -2.21, -2.17, 3.02], ["Al", -4.36, 0.0, -0.01], ["Ga", 2.12, -2.19, -3.13], ["Ga", -2.15, 2.19, -3.11], ["Ga", -2.16, -2.18, -3.11], ["Al", 0.0, 4.38, -0.1], ["Al", -0.02, -4.38, -0.11], ["Ga", 2.15, 2.19, -3.13]], "0": [["Sb", -2.09, -0.01, -1.51], ["Sb", 2.09, 0.0, -1.52], ["Sb", -0.01, 2.13, 1.47], ["Sb", -0.01, -2.14, 1.46], ["Ga", 2.16, 2.16, 3.02], ["Ga", 2.16, -2.17, 3.02], ["Ga", -2.18, 2.16, 3.02], ["Ga", -2.17, -2.17, 3.04], ["Al", 4.32, -0.01, -0.02], ["Al", -4.33, 0.01, -0.01], ["Ga", 2.14, -2.17, -3.09], ["Ga", -2.15, 2.16, -3.09], ["Al", 0.01, 4.35, -0.06], ["Ga", -2.15, -2.18, -3.09], ["Al", -0.01, -4.36, -0.06], ["Ga", 2.16, 2.16, -3.1]]}}}, "notes": {"on all the methods": ["Charges from +4 to −4 were calculated, in a supercell of 48 atoms whose images lie 11.5 Å apart. There, at one mean-value k-point, away from Γ, VASP relaxed 59 defect structures with PBEsol, and then, with r²SCAN+rVV10, the best at each charge that the defect held. A relaxation stops, often at its first step in the second functional, once it is predicted to gain under 4 meV more in the first or 8 meV in the second (16 after its first step), and that gain is counted. One that runs out of steps may have up to 50 meV left. The size correction (after Kumagai and Oba) uses a static permittivity of 13.6. Of the structures in PBEsol, 20 began from random distortions, at charges of +2, +1, 0, −1 and −2. Where PBEsol left other forms near the best there, the lowest few were relaxed in r²SCAN+rVV10 too. That stage found no clearly lower state that is counted.", "Only the nearest neighbours are listed, so longer bonds may be left out.", "Every value leaves out spin–orbit coupling, which in r²SCAN+rVV10 narrows the host's gap by 0.21 eV (28%). It is strong in the 5d shell of Re, so any level or spin that involves that shell is less sure.", "The host was relaxed with its symmetry kept. On a coarser k-mesh that both codes took, VASP's gap with the supercell's PAW files differs from our DFT code's in HSE06 by +0.032 eV (+2.9%), and in DD-RSH-CAM by +0.132 eV (+11.2%). The conduction-band bottom is set by our DFT code's gap, so depths below it from VASP's cells would change by as much against VASP's own.", "DD-RSH-CAM's share of exact exchange comes from the electronic permittivity in r²SCAN, and wasn't made self-consistent. Fitted to the screening in the random-phase approximation on r²SCAN's bands, its inverse range is 1.15 Å⁻¹.", "The search can still miss a lower structure. In 91 settled defects of a random sample, twelve further random starting structures at each charge that they held lowered the least energy at some Fermi level by over 0.1 eV in 11, in r²SCAN's first supercell. The median of those falls was 0.4 eV (17% of the gap), and the largest 1.9 eV. Counting unstable charges too, 27 of 424 states fell by over 0.1 eV. This record's values include no such further random structures.", "To scale any error here, 0.1 eV is 9.1% of this crystal's gap in HSE06. The tests and other runs of ours that the methods' notes cite mostly used earlier builds of the programs."], "on r²SCAN+rVV10": ["Aligned by the mean electrostatic potential, HSE06's valence-band top lies 0.23 eV below r²SCAN+rVV10's, and its conduction-band bottom 0.13 eV above r²SCAN+rVV10's, whose gap is 0.73 eV with the supercell's settings. Unless it is said below, a deep level stays put while those edges move, so its depth changes by that edge's shift.", "With r²SCAN+rVV10, VASP also relaxed the states that are stable or nearly so in a larger supercell, of 96 atoms whose images lie 15.0 Å apart, and corrected them likewise. That changed their energies by +0.12 eV at +2, +0.11 eV at +1, +0.12 eV at 0 and +0.14 eV at −1. In that cell they and the perfect crystal were last relaxed with four k-points in place of one, which by itself changed their energies by up to 0.12 eV. The results include those changes, while the structures and the relaxation that follows a capture are the first cell's. Any other charge takes the change of the nearest one that was repeated. Counting from the valence-band top, the first cell alone gave (+1/0) at 0.20 eV. A still larger cell might move the formation energy by up to as much again, either way.", "No negative state was found to be stable in the gap (though the crossing (0/−1) lies only 0.07 eV inside the conduction band).", "At a charge of +1, with one unpaired electron and 84% of the atoms' spin on one Re, it has 4 Sb at 2.60 Å, where Al had 4 Sb at 2.66 Å. At a charge of 0, it has 4 Sb at 2.58 Å, where Al had 4 Sb at 2.66 Å.", "These energies put the crystal 4 meV per atom above its competing phases of other formulas, which is within the functional's error, so it is taken as level with them, which narrows the chemical potentials' range or fixes them.", "At a charge of +1 the defect can capture an electron from the conduction-band bottom, which frees 0.88 eV. The atoms then move, by 1.1 amu^½ Å in mass-weighted distance, and give 0.06 eV to phonons, so the emission peaks at 0.82 eV. They relax too little within the cell for the phonons' energy to be told from noise, but by a classical estimate the band is 0.13 eV wide at half its height at 300 K. As it came, that energy is 24 meV, for a Huang–Rhys factor of 2.6, which is only for information. The two states' parabolas cross 2.7 eV up, which is the classical barrier to capture without light. Any error in HSE06's gap passes into these energies. This isn't the light of a transition within Re's own d or f shells, which wasn't calculated. With so little relaxation the barrier can't be told from noise either. In our tests of an earlier version of this method in GaN, emission peaks were 0.15 to 0.9 eV too low, or 4 to 26% of its gap.", "Where Re has a partly filled d or f shell, its levels are less sure, since r²SCAN misplaces such a shell.", "These numbers aren't settled, and are only for information. With the Fermi level at the valence-band top, the formation energy came out at 5.18 eV at a charge of +4.", "With the Fermi level at the valence-band top, the formation energy is 7.96 eV at a charge of −3 and 10.18 eV at −4. By these runs those charges are never stable, and in a larger cell the defect may not keep them.", "At a charge of +2, where it isn't stable, the last carriers may be the band's own, which only so small a cell holds near the defect. The level (+1/0) lies inside r²SCAN's own valence band, and would leave the gap if it moved with that edge to HSE06's.", "The chemical potentials rest on energies at 0 K in r²SCAN+rVV10, by our DFT code, of the elements, the host and any competing phases, each relaxed within its symmetry and searched for lower magnetic states in small cells. Those phases were picked from lists of known and predicted crystals by earlier calculations and learned potentials' estimates, so one may have been missed. Unmeasured cells that seem to be only the host with a little of the guest weren't counted."], "on HSE06": ["Our DFT code then relaxed the perfect cell and ten of the defect's structures in HSE06, on the same lattice but without dispersion forces. The perfect cell's atoms moved by up to 0.01 Å, which gained 0.00 eV, and the defect's structures were given the same moves beforehand. The valence-band top and the gap of 1.09 eV are HSE06's by our DFT code for the crystal's own cell, whose atoms were relaxed likewise, but on a k-mesh and with its symmetry kept. That hardly changed the gap.", "At each structure's end our DFT code searched for a lower electronic state, with the net spin free. The atoms were held in that search, so it can miss a state that is lower only once they have moved. At a charge of +4 it found a state 0.32 eV lower, with a net moment of 2.0 μB, which isn't counted, since a carrier is in a band or a wide orbital there, which gains too much by exchange with itself in so small a cell.", "With r²SCAN+rVV10, VASP also relaxed the states that are stable or nearly so in a larger supercell, of 96 atoms whose images lie 15.0 Å apart, and corrected them likewise. That changed their energies by +0.12 eV at +2, +0.11 eV at +1, +0.12 eV at 0 and +0.14 eV at −1. In that cell they and the perfect crystal were last relaxed with four k-points in place of one, which by itself changed their energies by up to 0.12 eV. HSE06 wasn't run in that cell, and its energies at those charges are given the same changes. Any other charge takes the change of the nearest one that was repeated.", "As the Fermi level rises through the gap, the defect's charge goes from +1 to 0. (+1/0) lies 0.12 eV above the valence-band top and 0.97 eV below the conduction-band bottom. No negative state was found to be stable in the gap (though the crossing (0/−1) lies only 0.02 eV inside the conduction band).", "Counting from the valence-band top, the study from r²SCAN+rVV10's energies, in the same gap, has (+1/0) at 0.21 eV.", "At a charge of +1, with one unpaired electron and 87% of the atoms' spin on one Re, it has 4 Sb at 2.59 Å, where Al had 4 Sb at 2.66 Å. At a charge of 0, it has 4 Sb at 2.58 Å, where Al had 4 Sb at 2.66 Å.", "The defect's own relaxation in HSE06 gained 0.02 eV at +4, 0.00 eV at +2, 0.00 eV at +1, 0.00 eV at 0, 0.00 eV at −1, 0.00 eV at −2, 0.01 eV at −3 and 0.01 eV at −4.", "Where Re has a partly filled d or f shell, its levels are less sure, since its starting structures and spins come from semilocal functionals, and a hybrid too can misplace such a shell."], "on DD-RSH-CAM": ["Our DFT code then relaxed the perfect cell and ten of the defect's structures in DD-RSH-CAM, on the same lattice but without dispersion forces. The perfect cell's atoms moved by up to 0.02 Å, which gained 0.02 eV, and the defect's structures were given the same moves beforehand. The valence-band top and the gap of 1.16 eV are DD-RSH-CAM's by our DFT code for the crystal's own cell, whose atoms were relaxed likewise, but on a k-mesh and with its symmetry kept. That narrowed the gap by 0.01 eV. DD-RSH-CAM's share of exact exchange falls from 100% at short range to 8% at long range, which is the inverse of the crystal's electronic permittivity, and is half way between at 0.4 Å.", "At each structure's end our DFT code searched for a lower electronic state, with the net spin free. The atoms were held in that search, so it can miss a state that is lower only once they have moved. For the states that count it found none more than 0.03 eV lower.", "With r²SCAN+rVV10, VASP also relaxed the states that are stable or nearly so in a larger supercell, of 96 atoms whose images lie 15.0 Å apart, and corrected them likewise. That changed their energies by +0.12 eV at +2, +0.11 eV at +1, +0.12 eV at 0 and +0.14 eV at −1. In that cell they and the perfect crystal were last relaxed with four k-points in place of one, which by itself changed their energies by up to 0.12 eV. DD-RSH-CAM wasn't run in that cell, and its energies at those charges are given the same changes. Any other charge takes the change of the nearest one that was repeated.", "As the Fermi level rises through the gap, the defect's charge goes from +1 to 0, then −1. (+1/0) lies 0.14 eV above the valence-band top and 1.02 eV below the conduction-band bottom. (0/−1) lies 1.11 eV above the valence-band top and 0.05 eV below the conduction-band bottom.", "Counting from the valence-band top, the study from r²SCAN+rVV10's energies, in HSE06's gap of 1.1 eV, has (+1/0) at 0.21 eV. That puts (+1/0) 0.88 eV below HSE06's conduction-band bottom.", "At a charge of +1, with one unpaired electron and 86% of the atoms' spin on one Re, it has 4 Sb at 2.59 Å, where Al had 4 Sb at 2.65 Å. At a charge of 0, it has 4 Sb at 2.58 Å, where Al had 4 Sb at 2.65 Å. At a charge of −1, with one unpaired electron and 61% of the atoms' spin on one Re, it has 4 Sb at 2.57 Å, where Al had 4 Sb at 2.65 Å.", "In DD-RSH-CAM some of the charge is in a band at a charge of +4, so that state is left out.", "The defect's own relaxation in DD-RSH-CAM gained 0.01 eV at +2, 0.00 eV at +1, 0.00 eV at 0, 0.01 eV at −1, 0.01 eV at −2, 0.01 eV at −3 and 0.01 eV at −4.", "Where Re has a partly filled d or f shell, its levels are less sure, since its starting structures and spins come from semilocal functionals, and a hybrid too can misplace such a shell.", "The level (0/−1) lies so near the conduction-band bottom that the charge −1 may not be stable."]}, "run_times": ["HSE06 single point, with a search for lower states, in our DFT code (48 atoms): 322 s on 8 vCPUs (Intel Xeon).", "HSE06 relaxation, with a search for lower states, in our DFT code, 11 runs (48 atoms): 96 to 1,228 s each on 8 vCPUs (AMD EPYC, Intel Xeon).", "HSE06 band edges of the host in our DFT code, 2 runs (4 atoms): 9 to 13 s each on 16 vCPUs (AMD EPYC, Intel Xeon).", "HSE06 relaxation of the host's own cell in our DFT code (4 atoms): 20 s on 8 vCPUs (Intel Xeon).", "DD-RSH-CAM single point, with a search for lower states, in our DFT code (48 atoms): 326 s on 8 vCPUs (Intel Xeon).", "DD-RSH-CAM relaxation, with a search for lower states, in our DFT code, 11 runs (48 atoms): 146 to 2,013 s each on 8 vCPUs (AMD EPYC, Intel Xeon).", "DD-RSH-CAM band edges of the host in our DFT code, 2 runs (4 atoms): 12 s each on 16 vCPUs (AMD EPYC).", "DD-RSH-CAM relaxation of the host's own cell in our DFT code (4 atoms): 11 s on 8 vCPUs (AMD EPYC).", "HSE06 single point of a reference in our DFT code, 2 runs (1 to 2 atoms): 9 to 20 s each on 8 vCPUs (AMD EPYC).", "r²SCAN+rVV10 single point, with a search for lower states, in our DFT code, 3 runs (48 atoms): 39 to 121 s each on 8 vCPUs (AMD EPYC).", "r²SCAN+rVV10 single point of a reference in our DFT code, 2 runs (1 to 2 atoms): 4 to 6 s each on 8 vCPUs (AMD EPYC).", "G₀W₀ of the host in our DFT code (4 atoms): 21 s on 16 vCPUs (AMD EPYC).", "G₀W₀ of a doped supercell in our DFT code (48 atoms): 75 s on 16 vCPUs (AMD EPYC)."]}